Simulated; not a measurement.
{"formula": "YIrB4", "space_group": "Pbam", "property": "Mössbauer parameters", "of": {"nucleus": "193Ir"}, "method": {"name": "r²SCAN", "program": "dft", "known_error": "These runs use's own PAW data, which differ from the ground state's."}, "notes": ["Spin–orbit coupling is left out, which can move the gradients at and beside Ir. In our tests it moved some heavy elements' by next to nothing, and Bi's in Bi₂Se₃ by over half."], "values": {"sites": {"Ir": {"isomer_shift_mm_per_s": -0.09, "quadrupole_splitting_mm_per_s": 0.23, "Vzz_1e21_V_per_m2": 1.45, "asymmetry": 0.53, "Vzz_axis": "at 53° to its shortest bond (to B)"}}}, "structure": {"cell": {"a": 5.964, "b": 11.581, "c": 3.563}, "sites": [["Y", "4g", 0.1316, 0.1487, 0], ["Ir", "4g", 0.1447, 0.4032, 0], ["B", "4h", 0.0243, 0.6916, 0.5], ["B", "4h", 0.1121, 0.5463, 0.5], ["B", "4h", 0.137, 0.9694, 0.5], ["B", "4h", 0.2094, 0.8126, 0.5]], "relaxed_in": "r²SCAN", "starting_structure": "a calculated one from the Alexandria database"}, "ground_state": {"method": "r²SCAN", "program": "dft", "energy_above_hull_meV_per_atom": 53, "magnetic_order": "none"}, "notes_on_the_results": {"notes": ["The parameters are for atoms at rest. Velocities are for the γ ray of 73 keV. The splitting has the sign of eQVzz, for the ground level's tabulated quadrupole moment Q of +751 mb (Stone, IAEA, INDC(NDS)-0833, 2021).", "At Ir, a coarser mesh of k-points changes the quadrupole splitting by 0.01 mm/s.", "By Löwdin's projections in the DFT code, Ir's d orbitals hold 7.70 electrons, and dxy + dx²−y² − (dxz + dyz)/2 − dz² is −0.16, with z along the axis of Vzz. These counts move charge from anions to cations, so they compare only between sites with like neighbours, and to about 0.03 electron. A positive imbalance makes Vzz more positive, but uneven p orbitals, which aren't counted, often outweigh it.", "The isomer shift is against Ir metal, from the density at the nucleus by a straight line that is fitted to the measured shifts of 7 sites. So few sites make the known error itself unsure, and five of them are complex ions, which we calculated in salts of our own choice.", "The remaining notes are on the crystal's structure and ground state.", "The crystal lies 53 meV per atom above another structure of this formula, one built by analogy with a form of YNiB₄, in space group I4/mmm."]}, "run_times": {"this_property": ["r²SCAN single point with electric field gradients (24 atoms, 728 k-points): 68 s on 4 vCPUs (Intel Xeon).", "r²SCAN single point with electric field gradients on a coarser k-mesh as a check (24 atoms, 360 k-points): 44 s on 4 vCPUs (Intel Xeon).", "r²SCAN single point (24 atoms, 360 k-points): 12 s on 16 vCPUs (AMD EPYC).", "Together these used 11 vCPU-minutes."]}}